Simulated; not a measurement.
{"formula": "Cr3SnN", "space_group": "P-4m2", "property": "electron–phonon coupling and superconductivity", "method": {"name": "An attempt at harmonic phonons and their coupling to the electrons by linear response in r²SCAN, without spin–orbit coupling, and then at the isotropic Eliashberg equations, with an assumed μ* of 0.13, the conventional value (arXiv:cond-mat/9604124), which we take at the phonons' root mean square energy", "program": "dft", "known_error": "In our tests on 39 superconductors it gave 0.3 to 5.5 times the measured transition temperature, and typically 1.3 times, on 20 its λ was typically 1.5 times the value inferred from experiment, and a few metals that hardly superconduct, or don't, got transitions of up to 12 K."}, "notes": ["Spin fluctuations are left out, and if they are strong here they would lower the transition, or remove it.", "In our test, V and two compounds of Ni got three to five times their measured transitions, and other crystals that are rich in V, Cr or Ni may too.", "The remaining notes are on the crystal's structure and ground state.", "A non-collinear magnetic order, of which none was calculated, may be lower.", "r²SCAN can give a metal moments that are too large, or that the real one lacks, and can choose the wrong order.", "r²SCAN's large moments on Cr made several metals' volumes over 5% too large in our tests.", "r²SCAN puts the magnetic metals Cr, Fe and Co too low in energy beside many of their compounds, so this crystal's energy above the hull may be too high."], "caution": "Some of these results are doubtful; see the notes after them.", "structure": {"cell": {"a": 4.145, "c": 4.035}, "sites": [["Cr", "1a", 0, 0, 0], ["Cr", "2g", 0, 0.5, 0.4602], ["Sn", "1b", 0.5, 0.5, 0], ["N", "1d", 0, 0, 0.5]], "relaxed_in": "r²SCAN", "starting_structure": "a calculated one from the Materials Project"}, "values": {"electron_phonon_coupling_lambda": null, "superconducting_temperature_K": null}, "ground_state": {"method": "r²SCAN", "program": "dft", "energy_above_hull_meV_per_atom": 103, "magnetic_order": "antiferromagnetic", "kind_of_order_is_decided_in_this_method": false}, "notes_on_the_results": {"notes": ["No value is given. The ground state has moments, which a run in PBEsol didn't keep, and this calculation is of the crystal without them.", "The run's numbers follow all the same. They may be far off.", "The DFT code relaxed the crystal again in r²SCAN, where its volume is 14.8% smaller, its cell's proportions change by 3%, its atoms move by up to 0.16 Å and its space group becomes Pm-3m. Linear response gave its harmonic phonons and their coupling to the electrons, on a mesh that stands for a supercell 12 Å wide. The electrons' smearing of 0.4 eV, with which the phonons were calculated, can hide a weak charge-density wave. For the sums over the Fermi surface, the phonons and their coupling were interpolated onto a much denser mesh.", "Coupling: λ = 0.42, with 0.79 states per eV per atom at r²SCAN's Fermi level. The phonons that couple have a logarithmic mean of 21.5 meV and a root mean square of 26.0 meV, so λ⟨ω²⟩ = 281 meV². That product goes inversely as the mass of the atoms that move, so it weighs light atoms most, and compares the strength of scattering only between crystals of like masses. The highest phonon is 83.2 meV.", "Phonons under 22.6 meV give half of λ. By wavevector, the 34% of the zone that couples most strongly gives half. The three lowest of the 15 branches give 21%. By the atoms that move, Cr gives 0.32, Sn gives 0.08 and N gives 0.02.", "Transition: the isotropic Eliashberg equations give 0.54 K with an assumed repulsion of μ* = 0.13 at the phonons' root mean square energy, 1.2 K with 0.10 and 0.19 K with 0.16. McMillan's formula gives 0.61 K, and Allen and Dynes's 0.62 K.", "The anisotropic equations, which let the gap vary over the Fermi surface as it can in a clean crystal, and follow the density of states away from the Fermi level, give 1.1 K. At a quarter of that temperature, the middle 90% of the states at the Fermi level have gaps of 0.05 to 0.21 meV, a spread of 121% of their mean.", "The coupling makes the electrons 1 + λ = 1.42 times as heavy, and with that their heat capacity over the temperature is γ = 13.13 mJ/(mol K²) per formula unit. The bands alone give a plasma energy of E = 3.3 eV and a Fermi speed of v = 0.25 × 10⁶ m/s, in the mean over directions. Without defects, the London penetration depth is then ħc√(1 + λ)/E = 71 nm. Mitrović's fit gives a superconducting gap of Δ = 0.0823 meV for the isotropic transition, and so a coherence length of ħv/(πΔ(1 + λ)) = 454 nm.", "With an eighth of the points on the mesh for the Fermi surface, λ comes out 3% lower, and the transition 0.1 K lower. The full mesh's density of states is within 3% of the converged one. The phonons' own mesh wasn't refined. The phonons were calculated directly at none of the wavevectors that would double the primitive cell, so an instability there could be missed.", "The remaining notes are on the crystal's structure and ground state.", "The crystal's relaxation began in space group Pm-3m with 5 atoms in the primitive cell, and didn't keep that symmetry.", "The magnetic order is undecided, since the lowest states are too close to rank with confidence."]}, "run_times": {"this_property": ["r²SCAN single point (5 atoms, 128 k-points): 5 s on 4 vCPUs (AMD EPYC).", "r²SCAN relaxation, 3 runs (5 atoms): from 9 s (600 k-points, 4 steps) to 13 s (588 k-points, 6 steps) on 4 vCPUs (AMD EPYC), summing to 32 s.", "r²SCAN DFPT electron–phonon coupling with its ground state, Boltzmann resistivity and Eliashberg equations (5 atoms, 9×9×9 k-mesh, 3×3×3 q-mesh, 22×22×22 fine k- and q-mesh): 5.3 min on 60 vCPUs (Intel Xeon).", "Together these used 5.4 vCPU-hours."]}}